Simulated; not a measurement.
{"formula": "ScAl2", "space_group": "Cmmm", "property": "plasma frequency and Fermi velocity", "method": {"name": "r²SCAN", "program": "The DFT code and BoltzTraP2 26.3.1", "known_error": "In our tests on 28 metals, its plasma frequencies missed the measured ones by 13% in the median and were mostly too high, most of all in the magnets Fe and FeSn, at 1.7 and 2.6 times the measured."}, "notes": ["BoltzTraP2 interpolated the bands from 840 irreducible k-points. The sums over the Fermi surface are at 300 K, without spin–orbit coupling. The plasma frequency is Drude's, unscreened. All electrons are taken to have one mean free path λ, which isn't calculated. Correlations that make electrons heavier are left out."], "structure": {"cell": {"a": 4.129, "b": 12.606, "c": 4.157}, "sites": [["Sc", "4i", 0, 0.3438, 0], ["Al", "2a", 0, 0, 0], ["Al", "2c", 0.5, 0, 0.5], ["Al", "4j", 0, 0.1705, 0.5]], "relaxed_in": "r²SCAN", "starting_structure": "a calculated one from the Alexandria database"}, "values": {"plasma_frequency_eV": 4.17, "rms_fermi_velocity_1e5_m_per_s": 5.08, "resistivity_times_mean_free_path_1e-16_ohm_m2": 15.7, "lowest_plasma_frequency_eV": 3.35, "highest_plasma_frequency_eV": 4.93, "resistivity_times_mean_free_path_along_best_axis_1e-16_ohm_m2": 11.8, "resistivity_times_mean_free_path_along_worst_axis_1e-16_ohm_m2": 22.2}, "ground_state": {"method": "r²SCAN", "program": "dft", "energy_above_hull_meV_per_atom": 69, "magnetic_order": "none"}, "notes_on_the_results": {"notes": ["The plasma frequency is 4.93 eV along a, 4.06 along c and 3.35 along b, with a root mean square of 4.17. On their own k-mesh, these sums have 0.46 states per eV and atom at the Fermi level.", "The resistivity times λ is 11.8 × 10⁻¹⁶ Ω m² along a, 16.3 along c and 22.2 along b, with a harmonic mean of 15.7.", "The remaining notes are on the crystal's structure and ground state.", "The crystal lies 69 meV per atom above another structure of this formula, one from the Materials Project in space group Fd-3m."]}, "run_times": {"this_property": ["r²SCAN single point with band energies (6 atoms, 400 k-points, bands at 132 k-points): 14 s on 4 vCPUs (Intel Xeon).", "r²SCAN single point with band energies, 4 runs (6 atoms, 400 k-points): from 6 s (bands at 320 k-points) to 11 s (bands at 840 k-points) on 16 vCPUs (Intel Xeon), summing to 31 s.", "BoltzTraP2, band interpolation and Boltzmann transport, 3 runs (6 atoms, 4 bands): from 5 s (132 irreducible k-points) to 9 s (840 irreducible k-points) on 4 vCPUs (Intel Xeon), summing to 20 s.", "Together these used 11 vCPU-minutes."]}}